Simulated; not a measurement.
{"film": "hydrogenated amorphous silicon nitride (SiN:H) with 20% H", "gas": "Kr", "method": "Plane-wave PAW DFT in VASP 6.6.1, at Γ, in fixed periodic cells with one neutral molecule or atom of the gas. The learned potential PET-MAD-S 1.6, with D3, proposed the sites and paths, and chose the optimiser's steps. Any structure here was then relaxed on r²SCAN+rVV10's own forces, with a cutoff of 400 eV and VASP's standard PAW datasets for most non-metals. Those settings also gave the vibrations, and leave multiple bonds such as N₂'s about 1% too long. Energies are single points at those structures, with more accurate datasets and a cutoff of 600 eV, in r²SCAN+rVV10, rev-vdW-DF2, PBE0-D3(BJ) and r²SCAN. The last lacks long-range dispersion, and any of them may prefer another site or path than the first's. Spin is assumed to be absent. Energies have no zero-point or thermal term, unless they say so.", "cells": "The film is modelled by 5 periodic cells, with no surface, which were chosen from 12 for a low energy and a wide gap. Each was built from chosen groups, with no dangling bond, by Wooten, Winer and Weaire's bond switching on our own rough springs, at a chosen 2.5 g/cm³, so its chemistry is assumed, and a deposited film has more defects. The learned potential PET-MAD-S 1.6 then relaxed each, with or without a brief anneal, and kept whichever of 40 or more local disturbances lowered it, and r²SCAN+rVV10 relaxed it to zero stress. Relaxing them left one twofold N, in the fourth. This case tried 5 of them, with their atoms relaxed again in VASP.", "check_against_measurements": "This case has no verdict of its own. r²SCAN+rVV10's medians, with zero-point energy, were compared with measurements by marks that were set beforehand. For He, Ne, H₂, O₂, Ar and N₂ in plain, melt-quenched amorphous SiO₂ they're 0.07 eV from silica glass's heats of solution on average, and five bind too strongly. That passes the mark of 0.1 eV, but is 64% of their mean size, so it shows little more than that they're small. SiO₂ of ordinary density that was built by bond switching does the same.", "known_errors": "These are in r²SCAN+rVV10, with percentages of the values' mean size. A case's cells scatter by 0.12 eV (33%) on average, as a standard deviation, so a median of five is itself rough. In cells of 22 films, nearly all of light elements, eight k-points, relaxing at the final settings, or single points in a second code (our DFT code) each moved the value by at most 0.006 eV (under 2%) on average, as did eight copies of the cell with one molecule, in the learned potential. A harder search from another seed found a site more than 0.05 eV lower in 1 of 30 cells, by 0.38 eV (57% of that one).", "film_alone": {"atoms_in_a_cell": {"Si": 44, "N": 62, "H": 26}, "density_g_per_cm3": 2.52, "median_gap_at_Γ_eV": {"r²SCAN+rVV10": 4.0, "rev-vdW-DF2": 3.49, "PBE0-D3(BJ)": 5.73, "r²SCAN": 4.16}}, "definitions": "A cell's energy of solution is that of moving one molecule or atom from the vacuum to the lowest site found in that cell, and is negative where it binds. The gas has to stay whole, with no new covalent bond, though it may bind to a metal's ion, and H₂O, NH₃, HF and H₂ to any cation. The potential relaxed it from dozens of starts in each cell, and r²SCAN+rVV10 from the lowest few of those. A real film also has rare sites that cells so small lack, which could hold the first of a gas more tightly. The gas's vibrations are harmonic, with the film held. One whose force constant is negative or under 0.05 eV/Å² is listed as soft, and is raised to that wherever it's used. The film's strain energy is that of its atoms as they stand, with the gas taken away, minus the relaxed film's. Two of the film's atoms count as bonded up to 0.33 Å beyond their covalent radii's sum, but not a metal to a metal, Si or Ge, nor two cations that only share an edge. A bond is listed as broken or made only if their distance also changes by more than 0.5 Å.", "cells_with_a_value": 5, "median_energy_of_solution_eV": {"r²SCAN+rVV10": 0.45, "rev-vdW-DF2": 0.53, "PBE0-D3(BJ)": 0.37, "r²SCAN": 0.79}, "methods_with_dispersion_agree": {"on_the_sign": true, "spread_eV": 0.16, "as_a_percent_of_r²SCAN+rVV10's": 36}, "r²SCAN+rVV10's_median_with_the_gas's_zero-point_energy_eV": 0.47, "by_cell": {"cell 1": {"energy_above_the_free_gas_eV": {"r²SCAN+rVV10": 0.46, "rev-vdW-DF2": 0.53, "PBE0-D3(BJ)": 0.37, "r²SCAN": 0.79}, "r²SCAN+rVV10": {"zero-point_energy_above_the_free_gas's_eV": 0.02, "gas's_wavenumbers_per_cm": [60, 100, 130], "nearest_contacts_Å": "Kr···H 2.49, Kr···H 2.53, Kr···H 2.63, Kr···H 2.66, Kr···H 2.66, Kr···H 2.84", "gas's_Bader_charge": 0.0, "from_its_centre_to_the_untouched_film's_nearest_atom_Å": 2.19, "film's_largest_move_Å": "H 0.36", "film's_strain_energy_eV": 0.2, "film's_bonds_changed": "none", "film's_atoms_within_4_Å_of_that_centre": "H 2.42 0.55 -0.20; H -0.92 1.61 1.73; H -1.79 -1.59 -1.09; H -2.53 0.46 -0.68; H -0.05 -2.53 -0.81; H -0.01 2.40 -1.52; H 1.27 -1.69 1.89; H -1.45 -1.59 1.91; N -1.74 2.08 1.36; N 0.87 -2.63 -1.23; N -0.94 2.79 -1.40; N 0.80 -1.85 2.77; Si 3.39 -0.52 -0.24; N 2.85 -1.93 0.69; N -3.10 1.00 -1.33; H 2.97 0.24 1.94; Si -1.38 3.31 0.18; N -0.28 0.55 3.65; H 0.25 1.41 3.52; Si -2.21 2.10 -2.29; N -3.59 -0.39 1.29; Si 2.16 -3.17 -0.27; Si -3.21 1.28 1.81; Si -2.88 -1.88 1.86; Si -3.04 -2.35 -1.00; H 3.09 2.17 -1.33"}}, "cell 2": {"energy_above_the_free_gas_eV": {"r²SCAN+rVV10": 0.45, "rev-vdW-DF2": 0.54, "PBE0-D3(BJ)": 0.38, "r²SCAN": 0.79}, "r²SCAN+rVV10": {"zero-point_energy_above_the_free_gas's_eV": 0.02, "gas's_wavenumbers_per_cm": [50, 80, 140], "nearest_contacts_Å": "Kr···H 2.29, Kr···H 2.53, Kr···H 2.63, Kr···H 2.89, Kr···H 2.95, Kr···N 3.04", "gas's_Bader_charge": 0.0, "from_its_centre_to_the_untouched_film's_nearest_atom_Å": 0.73, "film's_largest_move_Å": "H 3.91", "film's_strain_energy_eV": 0.29, "part_of_that_which_stays_once_the_film_is_relaxed_without_the_gas_eV": 0.13, "film's_bonds_changed": "none", "film's_atoms_within_4_Å_of_that_centre": "H -1.97 -0.55 -1.03; H -1.60 -0.90 1.74; H -1.10 2.34 0.48; H 1.72 -1.23 1.98; H 2.35 -0.89 -1.54; N -2.73 0.06 -1.34; N 2.52 1.78 0.41; N 2.48 -1.37 1.31; Si 3.11 0.08 0.47; H -0.51 0.04 3.23; N -0.79 2.94 1.23; H -1.02 2.79 -1.42; N 3.16 -0.37 -1.18; N -0.37 -3.17 -1.16; N -2.02 -1.75 2.11; N 1.48 2.32 -2.32; H -1.37 -3.19 -1.36; Si 2.12 2.97 -0.82; H 2.70 2.29 1.28; Si -0.27 2.66 -2.66; Si 0.04 -3.76 0.42; N -1.00 1.25 -3.45; N 0.23 -3.20 2.07; Si -2.52 0.47 -3.02; N 1.43 -2.00 -3.13"}}, "cell 3": {"energy_above_the_free_gas_eV": {"r²SCAN+rVV10": 0.73, "rev-vdW-DF2": 0.83, "PBE0-D3(BJ)": 0.6, "r²SCAN": 1.05}, "r²SCAN+rVV10": {"zero-point_energy_above_the_free_gas's_eV": 0.02, "gas's_wavenumbers_per_cm": [60, 120, 130], "nearest_contacts_Å": "Kr···H 2.34, Kr···H 2.53, Kr···H 2.57, Kr···H 2.59, Kr···H 2.62, Kr···H 2.90", "gas's_Bader_charge": 0.0, "from_its_centre_to_the_untouched_film's_nearest_atom_Å": 2.15, "film's_largest_move_Å": "H 0.37", "film's_strain_energy_eV": 0.27, "film's_bonds_changed": "none", "film's_atoms_within_4_Å_of_that_centre": "H 1.07 -1.84 -0.97; H -1.69 0.14 1.88; H 0.74 1.23 -2.13; H -0.04 1.02 2.37; H -1.44 2.19 -0.07; H -2.54 0.10 -1.39; H 2.73 0.10 1.09; N 1.07 2.13 -1.78; N -1.64 2.53 -1.01; N 2.58 0.98 1.59; Si -2.51 -1.05 1.82; N -1.87 -2.53 1.08; N -2.92 -0.80 -1.65; N 0.52 1.41 3.13; N -0.04 -2.02 2.86; H -0.68 -1.77 -3.01; Si 1.66 -3.14 -0.70; H 0.94 -1.81 3.07; Si -0.24 3.31 -1.73; Si -0.42 -3.29 1.74; Si 2.09 0.79 3.21; H 0.65 3.49 1.73"}}, "cell 4": {"energy_above_the_free_gas_eV": {"r²SCAN+rVV10": -0.4, "rev-vdW-DF2": -0.4, "PBE0-D3(BJ)": -0.42, "r²SCAN": -0.12}, "r²SCAN+rVV10": {"zero-point_energy_above_the_free_gas's_eV": 0.01, "gas's_wavenumbers_per_cm": [20, 30, 50], "nearest_contacts_Å": "Kr···H 2.79, Kr···H 2.88, Kr···H 3.17, Kr···H 3.21, Kr···H 3.36, Kr···H 3.42", "gas's_Bader_charge": 0.0, "from_its_centre_to_the_untouched_film's_nearest_atom_Å": 2.78, "film's_largest_move_Å": "H 0.03", "film's_strain_energy_eV": 0.0, "film's_bonds_changed": "none", "film's_atoms_within_4_Å_of_that_centre": "H 1.01 2.38 -1.03; H 0.74 2.57 1.07; H 2.26 -0.51 -2.16; H -0.34 -2.92 1.29; H -2.47 -2.28 -0.11; H 3.40 -0.05 0.33; H -0.50 2.28 2.54; H -2.30 -0.64 -2.49; N -2.79 -2.12 0.85; N 1.09 -3.17 -1.66; H -1.05 -2.12 -2.92; N 1.37 3.28 -1.35; H -2.64 0.63 2.67; N -2.80 1.87 -1.87; N 1.26 3.41 1.30; Si -2.43 0.70 -3.07; N -3.39 0.66 1.99"}}, "cell 5": {"energy_above_the_free_gas_eV": {"r²SCAN+rVV10": -0.39, "rev-vdW-DF2": -0.39, "PBE0-D3(BJ)": -0.41, "r²SCAN": -0.12}, "r²SCAN+rVV10": {"zero-point_energy_above_the_free_gas's_eV": 0.01, "gas's_wavenumbers_per_cm": ["soft", 30, 50], "nearest_contacts_Å": "Kr···H 3.13, Kr···H 3.38, Kr···H 3.42, Kr···H 3.47, Kr···H 3.62, Kr···N 3.64", "gas's_Bader_charge": 0.0, "from_its_centre_to_the_untouched_film's_nearest_atom_Å": 3.13, "film's_largest_move_Å": "N 0.01", "film's_strain_energy_eV": 0.0, "film's_bonds_changed": "none", "film's_atoms_within_4_Å_of_that_centre": "H 0.52 2.94 -0.92; H 0.41 -3.17 1.10; H 1.47 2.70 1.48; H -1.53 -2.99 -0.88; H -3.11 0.68 -1.72; N 2.31 1.48 -2.40; N -3.12 -0.49 1.88; H 1.45 1.73 -2.91; N 2.00 -1.25 -2.90; N 1.35 3.51 -0.74; N -1.10 0.68 3.63; H -1.42 0.88 -3.57; H 1.06 -0.82 3.72; N -1.11 -2.22 3.09"}}}, "run_times": ["r²SCAN+rVV10 relaxation and vibrations of the free gas, in VASP (1 atoms): 47 s on 16 vCPUs (AMD EPYC).", "single points in r²SCAN+rVV10, then rev-vdW-DF2, then r²SCAN, then PBE0-D3(BJ), in VASP, 16 runs (1 to 133 atoms): 177 to 2,034 s each on 16 vCPUs (AMD EPYC, Intel Xeon).", "r²SCAN+rVV10 relaxation of the film alone, in VASP, 10 runs (132 atoms): 137 to 853 s each on 16 vCPUs (AMD EPYC, Intel Xeon).", "the search for sites and paths with the learned potential PET-MAD-S 1.6, 5 runs (133 atoms): 1,437 to 3,392 s each on 16 vCPUs (AMD EPYC, Intel Xeon).", "r²SCAN+rVV10 relaxation of the gas at a site, in VASP, 10 runs (133 atoms): 135 to 478 s each on 16 vCPUs (AMD EPYC, Intel Xeon).", "r²SCAN+rVV10 search for the saddle at a top, in VASP, 11 runs (133 atoms): 365 to 1,105 s each on 16 vCPUs (AMD EPYC, Intel Xeon).", "r²SCAN+rVV10 relaxations from both sides of the highest top, in VASP, 5 runs (133 atoms): 1,154 to 3,126 s each on 16 vCPUs (AMD EPYC, Intel Xeon).", "single points in r²SCAN+rVV10, in VASP, 10 runs (132 atoms): 206 to 490 s each on 16 vCPUs (AMD EPYC, Intel Xeon).", "r²SCAN+rVV10 vibrations of the gas in the held film, in VASP, 10 runs (133 atoms): 334 to 881 s each on 16 vCPUs (AMD EPYC, Intel Xeon)."]}